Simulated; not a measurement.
{"formula": "La2Ni2Ge", "space_group": "Immm", "property": "electric field gradients and quadrupole couplings", "method": {"name": "r²SCAN", "program": "our DFT code", "known_error": "In our tests on 74 crystals, 83 quadrupole couplings of various elements lay typically 10% from the measured ones, and within 25% four times in five, though small ones can be far off."}, "notes": ["The gradients are for atoms at rest. Vzz is the tensor's principal value of largest size. A coupling is the size of eQVzz/h, for the isotope's tabulated quadrupole moment Q (Stone, IAEA, INDC(NDS)-0833, 2021).", "The gradient at Ni is less sure than the known error says. In our repeats of gradients over 0.3 × 10²¹ V/m² that passed our other checks, our DFT code's and VASP's sizes differed by over a quarter at 17 of 48 sites of Ni and 12 of 44 of Ir, against 4% of all others."], "caution": "Some of these results are doubtful; see the notes after them.", "values": {"sites": {"La": {"Vzz_1e21_V_per_m2": 9.67, "asymmetry": 0.03, "Vzz_axis": "along b", "isotope": "139La", "quadrupole_coupling_size_MHz": 48.2, "highest_NQR_line_MHz": 10.3}, "Ni": {"Vzz_1e21_V_per_m2": 7.42, "asymmetry": 0.09, "isotope": "61Ni", "quadrupole_coupling_size_MHz": 29.1, "highest_NQR_line_MHz": 14.6}, "Ge": {"Vzz_1e21_V_per_m2": -4.43, "asymmetry": 0.31, "isotope": "73Ge", "quadrupole_coupling_size_MHz": 21.0, "highest_NQR_line_MHz": 3.47}}}, "structure": {"cell": {"a": 4.352, "b": 5.407, "c": 8.584}, "sites": [["La", "4i", 0, 0, 0.2986], ["Ni", "4g", 0, 0.2602, 0], ["Ge", "2b", 0, 0.5, 0.5]], "relaxed_in": "r²SCAN", "starting_structure": "a calculated one from the Alexandria database"}, "ground_state": {"method": "r²SCAN", "program": "our DFT code", "energy_above_hull_meV_per_atom": 54, "magnetic_order": "none"}, "notes_on_the_results": {"notes": ["At Ni and Ge, a coarser mesh of k-points may change the gradient by up to a quarter, or by 0.04 × 10²¹ V/m² where it is small."]}, "run_times": {"this_property": ["Our DFT code, r²SCAN single point with electric field gradients (5 atoms, 4,000 k-points): 19 s on 16 vCPUs (AMD EPYC).", "Our DFT code, r²SCAN single point with electric field gradients (5 atoms, 1,944 k-points): 36 s on 4 vCPUs (AMD EPYC).", "Together these used 7.5 vCPU-minutes."]}}